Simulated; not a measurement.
{"material": "amorphous ZnSnO₃", "defect": "B in place of Zn", "method": "These results are calculated by density functional theory, in the hybrid HSE06 unless a key names another functional. The film is modelled by 6 periodic cells, with no surface, which were chosen from 8 for a low energy and a wide gap. First the learned potential PET-MAD-S 1.6 quenched them from the melt at about 60 K/ps, with springs to keep hot anions from pairing. r²SCAN then aged each by keeping whichever of over 100 local disturbances lowered it, and r²SCAN+rVV10 relaxed it to zero stress. Plain r²SCAN then relaxed its atoms once more. Each site is a random Zn atom of a cell. The film only relaxes about the defect, and isn't melted or annealed with it, so an impurity that was there during growth may be bonded otherwise. Our plane-wave PAW DFT code relaxed each charge at fixed volume and spin, first in r²SCAN (500 eV) from distorted starts and from the neighbouring charges' structures, and then in HSE06 (450 eV) from the best of those, at the k-point (¼, ¼, ¼), with Γ too for the band edges. Spin–orbit coupling and zero-point motion are left out. Charged cells have Kumagai and Oba's correction, and vertical levels that of Gake et al., both in our own code, with the film's dielectric constants from perturbation theory in r²SCAN, at Γ in one to three of its cells.", "known_error": "In our tests, mostly on vacancies, H and main-group guests in oxides and nitrides, a site's thermodynamic level in HSE06 moved by 0.05 eV in VASP at the same structures (root mean square), by 0.2 in a cell four times as large, and by 0.2 with 60% more starts, which moved a mean of six sites by 0.1. Most hardly moved, and a few by 1 eV or more. Those starts moved HSE06's vertical levels by 0.4 eV, and formation energies in both HSE06 and r²SCAN by 0.2, apart from two sites in Si₃N₄. Where we compared them, HSE06's gaps of such cells lay from about 1.5 eV under measured ones (SiO₂ and AlN) to about 1 over (Nb₂O₅), so whether a level near an edge is in a real film's gap isn't settled.", "check_against_measurements": "In HSE06, eleven vertical levels in amorphous oxides were 0.9 eV from measured absorption, photoemission and detrapping energies (root mean square), which misses our bar of 0.6, though an absorption also has the attraction that these leave out. The error in a change was 1.2 eV, against 2.1 for predicting none. HSE06's thermodynamic levels in two silicate glasses failed against redox potentials in melts: under 80% of pairs were in order, and changes were worse than predicting none. A melt compensates each charge and these cells don't, and the errors follow the defect's charge, by about 1 eV for each unit.", "definitions": "A level is the Fermi level at which two relaxed charges are equal in energy, whatever barrier lies between them. A vertical level keeps the atoms of its first charge, and has no attraction between electron and hole. Each method's edges are its own highest filled and lowest empty levels of the same cell with nothing added. They can be tail states, and they and the film's own traps can lie on the miscoordinated atoms that a fast quench leaves. U is the level at which a charge gains an electron less that at which it loses one. It is given only at sites where every carrier is on or beside the defect, and the spin on the B changes in both steps with no bond between anions made or broken, so its mean needn't be the difference of the mean levels. A carrier counts as spread if under about half of it lies in a sphere of 15 atoms' volume. So small a cell can't hold a shallow, hydrogen-like state. A state with no unpaired electron is spin-restricted. Each method has its own state of each charge, which is the lowest that it found, except that one with a spread carrier has to be 0.7 eV lower to count, and one with a carrier trapped elsewhere 0.5 eV. Charges that weren't tried can be lower, as the film itself can trap further carriers. A bond is any contact within 0.45 Å of the covalent radii's sum that no third atom bridges at over 80°. Formation energies have the Fermi level at the method's own valence edge, and exchange atoms with α-rhombohedral B and hcp Zn. They leave out what the glass itself gained, where undoing the defect shows a gain. If the B held all the change, its formal valence would be the charge plus 2. An atom's spin or share is that in its Voronoi cell.", "charges_tried": ["+1", "0"], "site": "4 of 6", "place_angstrom": [5.98, 1.25, 2.86], "bonds_of_the_Zn_that_was_there_in_r2scan": "O at 1.92, O at 1.95, O at 1.97, O at 2.02 Å", "the_host_cells_atoms_by_number_of_bonds_in_r2scan": {"O": {"2": 1, "3": 41, "4": 21}, "Sn": {"5": 6, "6": 15}, "Zn": {"3": 2, "4": 13, "5": 5, "6": 1}}, "structure_before_relaxing_made_from_the_r2scan_host": {"lattice_angstrom": [[10.878, 0.006, -0.156], [0.005, 10.866, -0.196], [-0.155, -0.196, 11.021]], "positions_angstrom": {"O1": [0.79, 6.66, 10.83], "O2": [1.73, 5.79, 3.19], "O3": [7.21, 0.14, 10.57], "O4": [5.81, 7.88, 1.13], "O5": [3.27, 4.72, 0.95], "O6": [8.1, 3.41, 1.06], "O7": [7.41, 4.2, 3.84], "O8": [0.83, 9.95, 6.44], "O9": [6.06, 5.36, 0.5], "O10": [10.7, 8.04, 2.7], "O11": [5.82, 1.5, 4.81], "O12": [10.4, 9.46, -0.04], "O13": [7.5, 3.48, 9.47], "O14": [6.75, 4.44, 6.76], "O15": [9.87, 5.52, 4.72], "O16": [2.96, 7.8, 2.01], "O17": [8.99, 9.56, 7.73], "O18": [9.81, 4.6, 7.81], "O19": [7.84, 8.43, 10.53], "O20": [10.19, 10.76, 4.23], "O21": [3.3, 8.38, 7.54], "O22": [1.54, 9.89, 9.2], "O23": [3.86, 0.44, 8.86], "O24": [8.97, 5.85, 9.97], "O25": [3.76, -0.02, 6.11], "O26": [9.73, 0.83, 9.32], "O27": [2.49, 2.2, 0.4], "O28": [3.95, 6.12, 5.53], "O29": [7.35, 7.23, 4.54], "O30": [10.14, 4.3, 2.32], "O31": [4.91, 6.12, 2.88], "O32": [1.84, 1.92, 5.36], "O33": [6.5, 1.12, 7.86], "O34": [8.63, 6.58, 1.6], "O35": [1.5, 3.01, 2.9], "O36": [5.41, 2.82, 1.73], "O37": [4.01, 3.56, 3.97], "O38": [3.8, 2.98, 6.84], "O39": [7.75, 9.29, 2.17], "O40": [5.23, 10.65, 1.62], "O41": [3.5, 1.09, 3.16], "O42": [1.72, 4.1, 8.83], "O43": [4.67, 3.0, 9.84], "O44": [4.52, 8.79, 3.88], "O45": [7.25, 10.03, 5.17], "O46": [1.22, 1.34, 7.93], "O47": [6.4, 6.35, 9.11], "O48": [6.02, 8.67, 7.16], "O49": [8.35, 6.66, 7.02], "O50": [9.0, 1.54, 6.76], "O51": [5.23, 9.17, 9.79], "O52": [10.28, 2.73, 4.35], "O53": [3.89, 5.8, 8.02], "O54": [3.52, 7.13, 10.26], "O55": [10.76, 1.19, 1.8], "O56": [1.66, 10.2, 3.4], "O57": [9.75, 8.15, 5.33], "O58": [1.45, 4.71, 5.99], "O59": [1.88, 7.72, 5.15], "O60": [2.55, 10.08, 0.68], "O61": [0.76, 6.72, 7.92], "O62": [7.9, 1.26, 2.95], "O63": [10.71, 3.93, 10.73], "Sn64": [6.34, 3.48, 0.01], "Sn65": [9.3, 4.96, 0.64], "Sn66": [7.91, 8.45, 6.25], "Sn67": [0.55, 4.47, 4.11], "Sn68": [7.85, 5.16, 8.32], "Sn69": [3.32, 6.93, 3.86], "Sn70": [8.88, 9.98, 9.74], "Sn71": [2.45, 6.61, 6.84], "Sn72": [6.51, 9.68, 0.46], "Sn73": [4.84, 7.52, 8.68], "Sn74": [3.37, 2.98, 2.11], "Sn75": [4.36, 6.45, 0.9], "Sn76": [10.35, 0.28, 7.44], "Sn77": [3.89, 1.79, 5.08], "Sn78": [1.74, 3.07, 7.1], "Sn79": [3.5, 9.91, 2.43], "Sn80": [8.72, 3.0, 3.04], "Sn81": [0.16, 5.34, 9.41], "Sn82": [0.42, 9.03, 4.6], "Sn83": [2.56, 10.3, 7.49], "Sn84": [0.66, 1.23, 3.84], "Zn85": [7.7, 5.4, 5.32], "Zn86": [4.86, 2.05, 8.22], "Zn87": [1.83, 8.23, 10.15], "Zn88": [8.21, 1.94, 8.58], "Zn89": [8.4, 10.45, 3.55], "Zn90": [10.22, 6.28, 6.47], "Zn91": [2.9, 3.63, 10.24], "Zn92": [9.32, 8.44, 1.23], "Zn93": [9.17, 6.95, 3.56], "Zn94": [4.89, 4.78, 6.7], "Zn95": [0.6, 2.69, 0.96], "Zn96": [7.25, 1.08, 6.02], "Zn97": [5.64, 4.38, 3.31], "Zn98": [5.23, 9.6, 5.56], "Zn99": [7.25, 6.86, -0.06], "Zn100": [0.74, 10.53, 1.01], "Zn101": [2.76, 0.31, 10.47], "Zn102": [1.1, 6.97, 1.72], "Zn103": [6.34, 7.88, 3.04], "Zn104": [5.85, 10.46, 8.57], "B105": [5.98, 1.25, 2.86]}}, "gap_in_hse06_ev": 2.5, "gap_in_r2scan_ev": 1.29, "levels": [{"charges": "+1/0", "above_valence_edge_in_hse06_ev": null, "below_conduction_edge_in_hse06_ev": null, "notes_on_hse06": ["Here there is no value, as a carrier is spread over the cell at charge 0."]}], "states_in_hse06": [{"charge": "+1", "unpaired_electrons": 0, "lowest_of_the_charges_tried_at_fermi_levels": "throughout the gap", "formation_energy_in_r2scan_ev": -2.53, "correction_included_in_hse06_ev": 0.03, "bonds_of_the_added_B": "O at 1.39, O at 1.40, O at 1.40 Å", "other_minima": [{"uncorrected_energy_over_this_in_hse06_ev": 0.35, "unpaired_electrons": 0}], "unpaired_electrons_tried_in_either_method": [0], "starts": {"HSE06": 2, "r²SCAN": 7}, "largest_force_ev_per_angstrom": 0.013, "relaxed_positions_of_atoms_that_moved_over_0.15_angstrom": {"O4": [5.67, 8.12, 1.28], "O7": [7.32, 4.08, 3.93], "O9": [6.06, 5.52, 0.51], "O11": [5.8, 1.28, 4.48], "O40": [5.61, 10.88, 2.16], "O41": [3.32, 1.1, 3.12], "O43": [4.67, 3.13, 9.76], "O51": [5.29, 9.27, 9.91], "O52": [10.18, 2.62, 4.21], "O55": [10.87, 1.08, 1.71], "O60": [2.81, 10.18, 0.77], "O62": [7.61, 1.19, 2.98], "Sn64": [6.26, 3.62, 0.01], "Sn72": [6.6, 9.79, 0.61], "Sn79": [3.53, 9.94, 2.58], "Zn87": [1.78, 8.14, 10.01], "Zn100": [0.91, 10.48, 0.84], "B105": [6.26, 0.89, 3.23]}}, {"charge": "0", "unpaired_electrons": 1, "carriers": "some spread over the cell", "bonds_of_the_added_B": "O at 1.39, O at 1.40, O at 1.40 Å", "atoms_with_most_spin": [{"atom": "Sn78", "spin": 0.04, "from_the_added_atom_angstrom": 6.3, "bonds": "O at 1.99, O at 1.99, O at 2.02, O at 2.09, O at 2.10 Å"}], "other_minima": [{"uncorrected_energy_over_this_in_hse06_ev": 0.31, "unpaired_electrons": 1}], "unpaired_electrons_tried_in_either_method": [1], "starts": {"HSE06": 3, "r²SCAN": 11}, "largest_force_ev_per_angstrom": 0.026, "relaxed_positions_of_atoms_that_moved_over_0.15_angstrom": {"O4": [5.7, 8.09, 1.25], "O7": [7.33, 4.07, 3.93], "O11": [5.8, 1.28, 4.46], "O40": [5.6, 10.88, 2.15], "O41": [3.32, 1.11, 3.11], "O51": [5.28, 9.26, 9.9], "O52": [10.19, 2.62, 4.2], "O55": [10.87, 1.07, 1.7], "O60": [2.82, 10.18, 0.76], "O62": [7.61, 1.18, 2.96], "Sn72": [6.59, 9.79, 0.59], "Zn87": [1.77, 8.12, 9.99], "Zn100": [0.93, 10.49, 0.8], "Zn101": [2.92, 0.33, 10.48], "B105": [6.26, 0.89, 3.21]}}]}